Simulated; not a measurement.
{"formula": "CaNiAuSi2", "space_group": "I-4m2", "property": "Mössbauer parameters", "of": {"nucleus": "197Au"}, "method": {"name": "r²SCAN", "program": "dft", "known_error": "Those of linear gold(I) were 11 to 38% too small, and those of square-planar gold(III) up to 1.9 mm/s off, most of all where the measured one is near zero."}, "notes": ["Spin–orbit coupling is left out, which can move the gradients at and beside Au. In our tests it moved some heavy elements' by next to nothing, and Bi's in Bi₂Se₃ by over half.", "The line was fitted to shifts from −1.47 to +2.45 mm/s, so one outside that range may be further off."], "structure": {"cell": {"a": 4.141, "c": 9.89}, "sites": [["Ca", "2a", 0, 0, 0], ["Ni", "2c", 0, 0.5, 0.25], ["Au", "2d", 0, 0.5, 0.75], ["Si", "4e", 0, 0, 0.3799]], "relaxed_in": "r²SCAN", "starting_structure": "a calculated one from the Open Quantum Materials Database"}, "values": {"sites": {"Au": {"isomer_shift_mm_per_s": null, "quadrupole_splitting_mm_per_s": 0.18, "Vzz_1e21_V_per_m2": 1.69, "asymmetry": 0, "Vzz_axis": "along c"}}}, "ground_state": {"method": "r²SCAN", "program": "dft", "energy_above_hull_meV_per_atom": 105, "magnetic_order": "none"}, "notes_on_the_results": {"notes": ["The parameters are for atoms at rest. Velocities are for the γ ray of 77.3 keV. The splitting has the sign of eQVzz, for the ground level's tabulated quadrupole moment Q of +547 mb (Stone, IAEA, INDC(NDS)-0833, 2021).", "At Au the isomer shift comes out as +3.65 mm/s.", "By Löwdin's projections in the DFT code, Au's d orbitals hold 9.53 electrons, and dxy + dx²−y² − (dxz + dyz)/2 − dz² is +0.01, with z along the axis of Vzz. These counts move charge from anions to cations, so they compare only between sites with like neighbours, and to about 0.03 electron. A positive imbalance makes Vzz more positive, but uneven p orbitals, which aren't counted, often outweigh it.", "The isomer shift is against a source in Pt, from the density at the nucleus by a straight line that is fitted to the measured shifts of 12 sites. It misses those by nearly a fifth of their range, so the shift isn't given as a value."]}, "run_times": {"this_property": ["r²SCAN single point with electric field gradients (5 atoms, 4,800 k-points): 4.3 min on 4 vCPUs (Intel Xeon).", "r²SCAN single point with electric field gradients on a coarser k-mesh as a check (5 atoms, 2,025 k-points): 21 s on 4 vCPUs (Intel Xeon).", "r²SCAN single point (5 atoms, 1,125 k-points): 15 s on 4 vCPUs (Intel Xeon).", "Together these used 20 vCPU-minutes."]}}